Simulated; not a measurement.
{"formula": "Zr4Ta3", "space_group": "I4/mmm", "property": "plasma frequency and Fermi velocity", "method": {"name": "r²SCAN", "program": "The DFT code and BoltzTraP2 26.3.1", "known_error": "In our tests on 28 metals, its plasma frequencies missed the measured ones by 13% in the median and were mostly too high, most of all in the magnets Fe and FeSn, at 1.7 and 2.6 times the measured."}, "notes": ["BoltzTraP2 interpolated the bands from 1003 irreducible k-points. The sums over the Fermi surface are at 300 K, without spin–orbit coupling. The plasma frequency is Drude's, unscreened. All electrons are taken to have one mean free path λ, which isn't calculated. Correlations that make electrons heavier are left out."], "values": {"plasma_frequency_eV": 5.0, "rms_fermi_velocity_1e5_m_per_s": 3.67, "resistivity_times_mean_free_path_1e-16_ohm_m2": 7.77, "lowest_plasma_frequency_eV": 3.3, "highest_plasma_frequency_eV": 5.66, "resistivity_times_mean_free_path_along_best_axis_1e-16_ohm_m2": 6.1, "resistivity_times_mean_free_path_along_worst_axis_1e-16_ohm_m2": 17.1}, "structure": {"cell": {"a": 3.406, "c": 25.158}, "sites": [["Zr", "4e", 0, 0, 0.1494], ["Zr", "4e", 0, 0, 0.4328], ["Ta", "2a", 0, 0, 0], ["Ta", "4e", 0, 0, 0.2783]], "relaxed_in": "r²SCAN", "starting_structure": "a calculated one from the Alexandria database"}, "ground_state": {"method": "r²SCAN", "program": "dft", "energy_above_hull_meV_per_atom": 141, "magnetic_order": "none"}, "notes_on_the_results": {"notes": ["The plasma frequency is 5.66 eV in the ab plane and 3.30 along c, with a root mean square of 5.00. On their own k-mesh, these sums have 1.48 states per eV and atom at the Fermi level.", "The resistivity times λ is 6.10 × 10⁻¹⁶ Ω m² in the ab plane and 17.1 along c, with a harmonic mean of 7.77."]}, "run_times": {"this_property": ["r²SCAN single point with band energies, 2 runs (7 atoms, 288 k-points): 17 s (bands at 63 k-points) and 29 s (bands at 157 k-points) on 4 vCPUs (Intel Xeon).", "r²SCAN single point with band energies, 5 runs (7 atoms, 288 k-points): from 11 s (bands at 354 k-points) to 27 s (bands at 1,003 k-points) on 16 vCPUs (Intel Xeon), summing to 87 s.", "BoltzTraP2, band interpolation and Boltzmann transport, 4 runs (7 atoms, 11 bands): from 7 s (354 irreducible k-points) to 11 s (1,003 irreducible k-points) on 4 vCPUs (Intel Xeon), summing to 34 s.", "Together these used 29 vCPU-minutes."]}}